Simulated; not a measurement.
{"formula": "Sb2Se3", "space_group": "Pnma", "property": "point defect", "of": {"defect": "Mg on Sb's site", "site": ["Sb", "4c", 0.0302, 0.25, 0.1709]}, "method": {"name": "DD-RSH-CAM supercell at one k-point, with the atoms relaxed from where r²SCAN+rVV10 left them after a search in PBEsol, and corrected for its size, with r²SCAN+rVV10's changes of energy in a larger supercell of 120 atoms", "program": "VASP 6.6.1, with our DFT code for the band gap and the permittivities, and pydefect 0.10.1 for the correction", "known_error": "Four deep acceptors' levels were 0.4 to 1.2 eV deeper than measured; those tests had no larger supercell and no relaxation in the hybrid."}, "notes": ["This Mg has no valence electron left to give once the defect's charge is −1, so at +1 the further holes are on the host's atoms, some of which may have formed a new bond. Only the nearest neighbours are listed, so longer bonds may be left out. An element's sites are numbered in the order in which the structure lists them.", "The remaining notes are on the crystal's structure and ground state.", "Without spin–orbit coupling, a narrow gap in r²SCAN+rVV10 of a compound of Sb, Te, Hg or Tl can be too wide as well as too narrow."], "values": {"host_band_gap_eV": 1.38, "stable_charges": [1, -1], "transition_levels": [{"charges": "+1/-1", "above_valence_band_eV": 0.42, "below_conduction_band_eV": 0.96}]}, "structure": {"cell": {"a": 12.011, "b": 3.989, "c": 11.603}, "sites": [["Sb", "4c", 0.0302, 0.25, 0.1709], ["Sb", "4c", 0.3552, 0.25, 0.9615], ["Se", "4c", 0.0531, 0.25, 0.6287], ["Se", "4c", 0.2104, 0.25, 0.306], ["Se", "4c", 0.3721, 0.25, 0.5542]], "relaxed_in": "r²SCAN+rVV10", "starting_structure": "a measured one from the Crystallography Open Database"}, "ground_state": {"method": "r²SCAN+rVV10", "program": "our DFT code", "energy_above_hull_meV_per_atom": 0, "magnetic_order": "none"}, "notes_on_the_results": {"notes": ["Charges from +1 to −1 were calculated, in a supercell of 60 atoms whose images lie 11.6 Å apart. There, at one mean-value k-point, away from Γ, VASP relaxed 34 defect structures with PBEsol, and then, with r²SCAN+rVV10, the best at each charge that the defect held. A relaxation stops, often at its first step in the second functional, once it is predicted to gain under 4 meV more in the first or 8 meV in the second, and that gain is counted. One that runs out of steps may have up to 50 meV left. The size correction (after Kumagai and Oba) uses a static permittivity of 13 to 111 by axis. Each of two sites of Sb had its own search through the charges. The numbers here are for the site Sb1, on which the defect costs least in r²SCAN+rVV10, to within 0.05 eV, at a charge of +1.", "VASP then relaxed the perfect cell and three of the defect's structures in DD-RSH-CAM, on the same lattice but without dispersion forces. The perfect cell's atoms moved by up to 0.07 Å, which gained 0.55 eV, and the defect's structures were given the same moves beforehand. The valence-band top is the perfect cell's highest level, moved by r²SCAN's step from its k-point to the true top. The gap of 1.38 eV is DD-RSH-CAM's by our DFT code on r²SCAN's structure, plus the 0.04 eV by which relaxing widened it at the cell's k-point. These values leave out spin–orbit coupling, which narrows the ground state's gap by 0.08 eV. DD-RSH-CAM's share of exact exchange falls from 100% at short range to 7% at long range, which is the inverse of the crystal's electronic permittivity, and is half way between at 0.4 Å.", "With r²SCAN+rVV10, VASP also relaxed the states that are stable or nearly so in a larger supercell, of 120 atoms whose images lie 16.7 Å apart, and corrected them likewise. That changed their energies by −0.05 eV at +1, −0.08 eV at 0 and −0.04 eV at −1. DD-RSH-CAM wasn't run in that cell, and its energies at those charges are given the same changes.", "As the Fermi level rises through the gap, the defect's charge goes from +1 to −1. (+1/−1) lies 0.42 eV above the valence-band top and 0.96 eV below the conduction-band bottom. It takes more than one electron at once (negative U), and there the charge 0 lies 0.29 eV higher.", "Counting from the valence-band top, the study from r²SCAN+rVV10's energies, in HSE06's gap of 1.4 eV, has (+1/−1) at 0.29 eV. That puts (+1/−1) 1.12 eV below HSE06's conduction-band bottom.", "At a charge of −1, it has 5 Se at 2.62 to 3.17 Å, where Sb had 4 Se at 2.61 to 3.25 Å, and lies 0.3 Å off the site. At a charge of +1, it has 4 Se at 2.59 to 2.65 Å, where Sb had 3 Se at 2.61 to 2.65 Å (of which 1 Se is now 3.35 Å away), and lies 0.8 Å off the site, and one Se atom has moved 1.0 Å towards the defect's site.", "The defect's own relaxation in DD-RSH-CAM gained 0.11 eV at +1, 0.02 eV at 0 and 0.02 eV at −1.", "The levels on the other site are only for information, and are from r²SCAN+rVV10's energies in the first supercell, counted from HSE06's valence-band top. On Sb2 it costs 0.09 eV less in mid-gap, and has (+1/−1) at 0.10 eV."]}, "run_times": {"this_property": ["Our DFT code, r²SCAN DFPT permittivity and Born charges with their ground state (20 atoms, 40 k-points, 240-point k-mesh for the density and further k-points of its own for the field's response): 6.2 min on 16 vCPUs (AMD EPYC).", "Our DFT code, RPA@r²SCAN dielectric matrix at one q-point with its ground state (20 atoms, 2 k-points, 2,319 empty bands, 100 eV screening cutoff): 1.7 min on 16 vCPUs (AMD EPYC).", "Our DFT code, DD-RSH-CAM single point (20 atoms, 32 k-points): 3.4 min on 32 vCPUs (AMD EPYC).", "Our DFT code, DD-RSH-CAM's screened stand-in single point with band energies (20 atoms, 32 k-points, bands at 4 k-points): 4.3 min on 32 vCPUs (AMD EPYC).", "Our DFT code, r²SCAN single point (20 atoms, 20 k-points): 16 s on 4 vCPUs (AMD EPYC).", "Our DFT code, r²SCAN single point (20 atoms, 84 k-points): 13 s on 16 vCPUs (AMD EPYC).", "Our DFT code, r²SCAN single point with band energies, 3 runs (20 atoms, 20 k-points): from 10 s (bands at 41 k-points) to 18 s (bands at 59 k-points) on 16 vCPUs (AMD EPYC), summing to 44 s.", "Our DFT code, r²SCAN single point with band energies (20 atoms, 32 k-points, bands at 4 k-points): 24 s on 4 vCPUs (AMD EPYC).", "Our DFT code, HSE06 single point with band energies (20 atoms, 32 k-points, bands at 4 k-points): 4.3 min on 32 vCPUs (AMD EPYC).", "Our DFT code, r²SCAN DFPT Γ-point phonons, permittivity and Born charges with their ground state (20 atoms, 40 k-points, 240-point k-mesh for the density and further k-points of its own for the field's response): 8.1 min on 16 vCPUs (AMD EPYC).", "Our DFT code, r²SCAN DFPT Γ-point phonons with their ground state (20 atoms, 162 k-points): 3.9 min on 16 vCPUs (AMD EPYC).", "pydefect, finite-size charge corrections, 36 runs: 2 to 4 s each on 4 vCPUs, summing to 95 s.", "Its runs, timed or not, include those on the perfect crystal, and the semilocal search for the defect's structures."]}}